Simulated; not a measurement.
{"material": "amorphous Ba₀.₇Ta₀.₃O₁.₄₅ on Si₃Ge", "family": "amorphous insulators on silicon, germanium and other cubic channels", "design": {"channel": "Si3Ge", "host": "Ba", "guest": "Ta", "share": 0.3, "nitrogen": 0}, "what": "one cell of amorphous Ba₀.₇Ta₀.₃O₁.₄₅", "formula": "Ba28Ta12O58", "method": "Quenched from the melt with the learned potential PET-MAD, which also gave the vibrations, and relaxed with its cell in r²SCAN (our DFT code). The gap with vibrations is from one snapshot, so its difference from the gap at rest is noisy. A gap is at Γ. It passes over one filled level for every 20 anions, and up to as many empty ones that are spread over fewer than ten atoms. Our DFT code is version 0.2.0, and VASP is version 6.6.1, in our patched build r10. PET-MAD gives forces in two ways, as the gradient of its energy and by a quicker direct prediction, which needn't agree with it. This cell was quenched with the gradient, and the glasses in the method's own check against measurements with the direct forces. The optical permittivity is from r²SCAN in VASP.", "check_against_measurements": {"summary": "This method failed its check, against internal photoemission from one group on 12 channels and photoemission from seven groups on silicon. Between channels, a change in the insulator's conduction edge over the channel's valence edge was 0.68 eV off (root mean square), where 0.5 was allowed and predicting no change gives 0.70. A change of insulator was 0.69 eV off for electrons, against 0.64, and 0.87 for holes, against 0.92. Without silica, both were about twice as far off as predicting no change. Against internal photoemission, the conduction edges of insulators other than silica lay 0.5 eV too low on silicon, on average, and 0.5 eV too high on germanium. Barriers for holes were 0.7 eV too high on average, and Al₂O₃'s and HfO₂'s on silicon 0.9 to 2.3 eV too high. Nine of the alloy channels weren't compared, SiGe among them. The channel's gap, which the barrier for electrons subtracts, is unchecked, as are the density, the permittivity and the bonds.", "properties": {}}, "caveats": ["By our own rule, a cell is partly crystallised if its cations' strongest Bragg peak is over half a perfect crystal's. Glassy ones have 0.15 to 0.4 of it, and some lie between.", "The hybrid's gaps of these glasses can miss those of real films by about 2 eV either way. Silica's is 9.9 eV against a measured 8.9 (Afanas'ev and Stesmans, 2000)."], "quench_ps": 13.8, "partly_crystallised": false, "density_g_cm3": 5.465, "optical_permittivity_zz": 3.145, "gap_ev": {"r2scan": 3.104, "hse06": 4.017, "dielectric_dependent_pbe0": 5.302, "dielectric_dependent_pbe0_with_vibrations": 5.061}, "cations": {"Ba": {"anions_around": 5.607, "median_bond_angstrom": 2.714}, "Ta": {"anions_around": 4.5, "median_bond_angstrom": 1.869}}, "largest_force_left_ev_angstrom": 0.285, "structure_from_learned_potential": {"lattice_angstrom": [[13.065, 0.0, 0.0], [0.0, 13.065, 0.0], [0.0, 0.0, 13.065]], "sites_fractional": [["Ba", 0.8637, 0.5294, 0.9924], ["O", 0.4837, 0.7847, 0.3818], ["O", 0.3853, 0.6463, 0.8862], ["Ta", 0.947, 0.2514, 0.0917], ["Ba", 0.1749, 0.9601, 0.2035], ["Ba", 0.6728, 0.1045, 0.0809], ["Ta", 0.9989, 0.2197, 0.5665], ["Ba", 0.1061, 0.1169, 0.867], ["O", 0.7458, 0.4619, 0.5937], ["O", 0.6116, 0.3176, 0.0661], ["O", 0.7333, 0.8028, 0.8031], ["Ba", 0.742, 0.6443, 0.6843], ["O", 0.7869, 0.5325, 0.1794], ["Ta", 0.0881, 0.8323, 0.9772], ["O", 0.5724, 0.7378, 0.1436], ["Ba", 0.1855, 0.3341, 0.2033], ["Ba", 0.774, 0.0233, 0.5596], ["O", 0.0926, 0.9735, 0.3656], ["Ba", 0.259, 0.3358, 0.6702], ["Ta", 0.7664, 0.3474, 0.5132], ["O", 0.5336, 0.1182, 0.2502], ["O", 0.1218, 0.9171, 0.865], ["Ta", 0.0653, 0.5823, 0.796], ["O", 0.8968, 0.6545, 0.4145], ["Ta", 0.4323, 0.6093, 0.7575], ["Ba", 0.187, 0.0346, 0.5308], ["O", 0.518, 0.3427, 0.8558], ["O", 0.1297, 0.252, 0.5245], ["Ba", 0.2217, 0.5744, 0.0139], ["Ba", 0.3948, 0.7609, 0.2211], ["Ba", 0.4323, 0.1051, 0.7429], ["O", 0.775, 0.9818, 0.1855], ["Ta", 0.1986, 0.6141, 0.3225], ["O", 0.8246, 0.0079, 0.7731], ["Ba", 0.5294, 0.1788, 0.4524], ["Ba", 0.051, 0.8058, 0.4467], ["O", 0.7469, 0.4019, 0.8844], ["Ba", 0.9172, 0.0562, 0.2924], ["O", 0.6759, 0.9425, 0.9565], ["O", 0.5725, 0.5973, 0.7743], ["Ba", 0.8416, 0.2293, 0.783], ["O", 0.0291, 0.9231, 0.0693], ["O", 0.8174, 0.8909, 0.4028], ["O", 0.7314, 0.6697, 0.0444], ["O", 0.0462, 0.176, 0.1592], ["Ta", 0.682, 0.6448, 0.187], ["Ba", 0.3651, 0.2751, 0.97], ["O", 0.8576, 0.3782, 0.4047], ["O", 0.4103, 0.7153, 0.6658], ["O", 0.6099, 0.0128, 0.4722], ["O", 0.919, 0.3332, 0.6032], ["O", 0.6008, 0.974, 0.7288], ["Ba", 0.9752, 0.5201, 0.5566], ["O", 0.7356, 0.2277, 0.5918], ["Ba", 0.963, 0.84, 0.7353], ["Ba", 0.5147, 0.608, 0.4252], ["O", 0.39, 0.4863, 0.699], ["O", 0.1407, 0.5426, 0.2136], ["O", 0.6734, 0.7107, 0.5041], ["O", 0.1972, 0.7792, 0.0502], ["O", 0.6432, 0.3452, 0.4383], ["O", 0.6803, 0.191, 0.8911], ["O", 0.9506, 0.2211, 0.9514], ["O", 0.976, 0.3875, 0.1188], ["O", 0.8237, 0.2222, 0.1553], ["Ba", 0.5015, 0.8716, 0.5596], ["O", 0.3774, 0.9557, 0.1974], ["Ba", 0.5783, 0.7378, 0.9504], ["Ba", 0.5559, 0.3814, 0.6685], ["O", 0.9411, 0.6222, 0.7357], ["Ba", 0.6888, 0.3731, 0.2416], ["O", 0.4618, 0.1039, 0.0364], ["Ba", 0.2576, 0.8353, 0.7316], ["O", 0.3071, 0.1729, 0.1868], ["O", 0.1923, 0.7538, 0.2999], ["O", 0.3355, 0.582, 0.3324], ["Ba", 0.8318, 0.8498, 0.0686], ["O", 0.1145, 0.5857, 0.4333], ["O", 0.9756, 0.7502, 0.9481], ["Ta", 0.6381, 0.3206, 0.928], ["O", 0.1481, 0.6938, 0.823], ["O", 0.5937, 0.5518, 0.2518], ["O", 0.1196, 0.4953, 0.6985], ["O", 0.3468, 0.9798, 0.6269], ["Ta", 0.7972, 0.754, 0.4448], ["O", 0.2654, 0.2011, 0.8153], ["O", 0.8575, 0.7831, 0.5749], ["Ba", 0.6268, 0.9149, 0.301], ["O", 0.2617, 0.3968, 0.0564], ["O", 0.7404, 0.73, 0.2868], ["Ba", 0.9448, 0.5103, 0.2817], ["O", 0.9295, 0.1346, 0.478], ["O", 0.0492, 0.5156, 0.9185], ["Ta", 0.7063, 0.9407, 0.817], ["O", 0.4355, 0.2466, 0.6141], ["O", 0.1103, 0.8763, 0.6129], ["Ta", 0.4195, 0.0886, 0.1696], ["O", 0.0162, 0.1484, 0.6878]]}, "structure_after_r2scan": {"lattice_angstrom": [[12.974, -0.224, -0.218], [-0.224, 12.251, -0.181], [-0.218, -0.181, 13.287]], "sites_fractional": [["Ba", 0.8435, 0.5194, 0.9989], ["O", 0.4764, 0.7668, 0.3631], ["O", 0.4048, 0.7372, 0.8461], ["Ta", 0.98, 0.2511, 0.0882], ["Ba", 0.1944, 0.9228, 0.2172], ["Ba", 0.6966, 0.1012, 0.0871], ["Ta", 0.9745, 0.2593, 0.5115], ["Ba", 0.1743, 0.1001, 0.9568], ["O", 0.7164, 0.4945, 0.5668], ["O", 0.6393, 0.3184, 0.0247], ["O", 0.7708, 0.8456, 0.8034], ["Ba", 0.7302, 0.6681, 0.6938], ["O", 0.7699, 0.5196, 0.182], ["Ta", 0.118, 0.7967, 0.9726], ["O", 0.575, 0.7521, 0.1413], ["Ba", 0.2209, 0.3197, 0.2544], ["Ba", 0.743, 0.0386, 0.5532], ["O", 0.0981, 0.9777, 0.3628], ["Ba", 0.2369, 0.344, 0.6986], ["Ta", 0.7245, 0.3603, 0.4977], ["O", 0.5498, 0.1454, 0.2157], ["O", 0.148, 0.8979, 0.8689], ["Ta", 0.0465, 0.5806, 0.8174], ["O", 0.8876, 0.6454, 0.4005], ["Ta", 0.4429, 0.6158, 0.7733], ["Ba", 0.1861, 0.0533, 0.5331], ["O", 0.5427, 0.2846, 0.8201], ["O", 0.0435, 0.3216, 0.407], ["Ba", 0.1496, 0.5322, 0.0623], ["Ba", 0.3968, 0.7076, 0.2033], ["Ba", 0.4253, 0.1067, 0.7392], ["O", 0.7896, 0.9629, 0.1774], ["Ta", 0.2059, 0.599, 0.3626], ["O", 0.8464, 0.0485, 0.7494], ["Ba", 0.4871, 0.1841, 0.4489], ["Ba", 0.0452, 0.8061, 0.4439], ["O", 0.7628, 0.3901, 0.8456], ["Ba", 0.9274, 0.057, 0.2919], ["O", 0.6888, 0.958, 0.9503], ["O", 0.5808, 0.6037, 0.8116], ["Ba", 0.9156, 0.2618, 0.7812], ["O", 0.0623, 0.9061, 0.0569], ["O", 0.8169, 0.8923, 0.4083], ["O", 0.7354, 0.6774, 0.0519], ["O", 0.0843, 0.1816, 0.1561], ["Ta", 0.6726, 0.6404, 0.182], ["Ba", 0.3889, 0.3307, 0.9654], ["O", 0.8037, 0.3401, 0.3827], ["O", 0.4401, 0.6449, 0.6365], ["O", 0.5773, 0.0134, 0.4572], ["O", 0.881, 0.3495, 0.5789], ["O", 0.6173, 0.9938, 0.7253], ["Ba", 0.9594, 0.5573, 0.5684], ["O", 0.674, 0.2444, 0.5729], ["Ba", 0.9633, 0.872, 0.7301], ["Ba", 0.5326, 0.5876, 0.421], ["O", 0.3786, 0.4789, 0.795], ["O", 0.1299, 0.5193, 0.263], ["O", 0.6661, 0.7354, 0.5146], ["O", 0.2172, 0.7529, 0.0652], ["O", 0.5978, 0.3712, 0.4219], ["O", 0.7287, 0.1562, 0.8809], ["O", 0.9893, 0.2044, 0.9542], ["O", 0.9902, 0.4018, 0.1093], ["O", 0.8585, 0.212, 0.1481], ["Ba", 0.4837, 0.8553, 0.5368], ["O", 0.4063, 0.9452, 0.1891], ["Ba", 0.585, 0.7757, 0.9545], ["Ba", 0.5328, 0.3929, 0.6614], ["O", 0.9329, 0.6427, 0.7537], ["Ba", 0.6539, 0.3563, 0.2293], ["O", 0.3567, 0.141, 0.0671], ["Ba", 0.2494, 0.8126, 0.7147], ["O", 0.3373, 0.1462, 0.2943], ["O", 0.2144, 0.7406, 0.3173], ["O", 0.332, 0.5335, 0.367], ["Ba", 0.8565, 0.8525, 0.0402], ["O", 0.1304, 0.6063, 0.4784], ["O", 0.9973, 0.7014, 0.9662], ["Ta", 0.6669, 0.2904, 0.8919], ["O", 0.16, 0.6736, 0.8603], ["O", 0.563, 0.5438, 0.2128], ["O", 0.0952, 0.5041, 0.7087], ["O", 0.3388, 0.966, 0.6218], ["Ta", 0.7912, 0.75, 0.4457], ["O", 0.2779, 0.2103, 0.8369], ["O", 0.8703, 0.7605, 0.5717], ["Ba", 0.6163, 0.9053, 0.2906], ["O", 0.2712, 0.3953, 0.093], ["O", 0.7096, 0.7082, 0.3079], ["Ba", 0.9322, 0.4709, 0.2935], ["O", 0.9083, 0.1291, 0.4747], ["O", 0.013, 0.4677, 0.901], ["Ta", 0.7276, 0.991, 0.815], ["O", 0.3973, 0.2563, 0.6111], ["O", 0.1033, 0.8889, 0.609], ["Ta", 0.4139, 0.0954, 0.188], ["O", 0.0686, 0.227, 0.6143]]}, "run_times": ["r²SCAN and HSE06 on the channel's crystal in our DFT code (8 atoms): 120 s on 16 vCPUs (Intel Xeon).", "melt and quench of the insulator on the channel with PET-MAD, 10 runs (202 atoms): 482 to 1,589 s each on 16 vCPUs (AMD EPYC, Intel Xeon).", "r²SCAN relaxation of the stack in our DFT code, 10 runs (202 atoms): 162 to 813 s each on 16 vCPUs (AMD EPYC, Intel Xeon).", "melt, quench and vibrations of the glass with PET-MAD, on its energy's gradient, 6 runs (98 atoms): 1,800 to 1,839 s each on 4 vCPUs (Intel Xeon).", "r²SCAN relaxation of the glass in our DFT code, 6 runs (98 atoms): 556 to 1,153 s each on 16 vCPUs (AMD EPYC, Intel Xeon).", "levels of the glass in our DFT code, once with HSE06 and twice with dielectric-dependent PBE0, 6 runs (98 atoms): 364 to 1,036 s each on 16 vCPUs (AMD EPYC, Intel Xeon)."]}